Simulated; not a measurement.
{"formula": "Sr2CuO2Br", "space_group": "R-3m", "property": "Raman spectrum", "method": {"name": "harmonic modes at Γ, from force constants, Born charges and Raman tensors by perturbation theory in r²SCAN, with Placzek's formula for a powder's areas at 532 nm and 300 K, off resonance", "program": "The DFT code, with our own scripts for the modes, their symmetries and their areas", "known_error": "In our tests on 40 insulators, half of 110 measured Raman lines were met within 1.4%, and nine in ten within 7%; the line of largest area was the one that is measured strongest in 8 of 10 crystals (whose spectra we took from memory), and no efficiency was set against a measured one."}, "notes": ["Strongest means of largest area. Widths aren't calculated, and a narrow line may stand taller.", "Only a few kinds of bond are examined in naming a mode's motion, so it may also stretch others.", "The remaining notes are on the crystal's structure and ground state.", "r²SCAN puts Cu's and Ag's filled d levels too high, so such a compound's gap is typically 0.8 to 1.5 eV too narrow, and can close."], "caution": "Some of these results are doubtful; see the notes after them.", "values": {"lines_allowed_by_symmetry": 4, "strongest_line_cm-1": 315, "strongest_line_percent_of_area": 78, "strongest_line_efficiency_1e-9_per_cm_per_sr": 77, "total_efficiency_1e-9_per_cm_per_sr": 99, "lines": [{"frequency_cm-1": 58, "symmetry": "Eg", "area_percent_of_strongest": 17, "kinetic_energy_and_motion": "Sr 85%"}, {"frequency_cm-1": 146, "symmetry": "A1g", "area_percent_of_strongest": 6, "kinetic_energy_and_motion": "Sr 99%"}, {"frequency_cm-1": 315, "symmetry": "Eg", "area_percent_of_strongest": 100, "kinetic_energy_and_motion": "O 85%; turns CuO₂ groups"}, {"frequency_cm-1": 621, "symmetry": "A1g", "area_percent_of_strongest": 5, "kinetic_energy_and_motion": "O 99%; stretches Cu–O symmetrically"}], "optical_modes_by_where_symmetry_allows_them": {"Raman": "2A1g + 2Eg", "infrared": "3A2u + 3Eu"}, "mean_electronic_permittivity": 3.61}, "structure": {"cell": {"a": 4.043, "c": 28.322}, "sites": [["Sr", "6c", 0, 0, 0.2475], ["Cu", "3a", 0, 0, 0], ["O", "6c", 0, 0, 0.0633], ["Br", "3b", 0, 0, 0.5]], "relaxed_in": "r²SCAN", "starting_structure": "a measured one from the Crystallography Open Database"}, "ground_state": {"method": "r²SCAN", "program": "dft", "energy_above_hull_meV_per_atom": 0, "magnetic_order": "none"}, "notes_on_the_results": {"notes": ["With a least direct gap of only 2.88 eV in r²SCAN, the Raman strengths are rough, and in our test a gap of 1.2 eV gave ZnO the wrong strongest line. They grow fast as a gap narrows, so any error in the gap shows in them, and a laser of 2.33 eV that is near the real gap, or above it, gives other strengths, by resonance.", "A separate calculation of its harmonic spectrum, by frozen waves, found no imaginary mode at its own wavevectors."]}, "run_times": {"this_property": ["r²SCAN DFPT Γ-point phonons, permittivity and Born charges with their ground state (6 atoms, 121 k-points, further k-points of its own for the field's response): 15 s on 16 vCPUs (AMD EPYC).", "r²SCAN DFPT Raman tensors and χ⁽²⁾ with their ground state (6 atoms, 6×6×6 k-mesh, further k-points of its own for the field's response): 46 s on 16 vCPUs (Intel Xeon).", "Together these used 16 vCPU-minutes."]}}